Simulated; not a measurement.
{"formula": "Ca5Sn3Br16", "space_group": "Cm", "property": "relaxed structure and formation energy", "method": {"name": "r²SCAN+rVV10", "program": "dft"}, "notes": ["A learned potential took the relaxation's first steps, and DFT finished it. No distortion of lower symmetry was looked for, except any that an order of spins or orbitals brings, so the crystal may be unstable against one.", "The values with spin–orbit coupling rest on a further run, with no atom moved. All the others leave it out.", "The hull is built from a list of measured and predicted phases of these elements, in the same method. Most of those were relaxed by a learned potential and then loosely by DFT, which in a few left the potential's cell as it was.", "A label such as Ca1 counts that element's sites, in the structure's order.", "The formation energy is relative to fcc Ca, grey Sn and solid Br₂.", "Our list of phases has no other structure of this formula, so none was compared.", "The gap of a halide in r²SCAN+rVV10 is typically 25 to 35% too narrow, by our tests."], "structure": {"cell": {"a": 14.787, "b": 8.449, "c": 13.051, "beta": 90.12}, "sites": [["Ca", "2a", 0, 0, 0], ["Ca", "2a", 0.1646, 0, 0.267], ["Ca", "2a", 0.4975, 0, 0.7639], ["Ca", "4b", 0.4153, 0.2484, 0.498], ["Sn", "2a", 0.6629, 0, 0.5001], ["Sn", "4b", 0.2477, 0.2484, -0.0008], ["Br", "2a", 0.1592, 0, 0.8715], ["Br", "2a", 0.3234, 0, 0.1341], ["Br", "2a", 0.3426, 0, 0.6268], ["Br", "2a", 0.4946, 0, 0.3741], ["Br", "2a", 0.6688, 0, 0.8658], ["Br", "2a", 0.8361, 0, 0.6184], ["Br", "2a", 0.8381, 0, 0.1237], ["Br", "2a", 0.9969, 0, 0.3793], ["Br", "4b", 0.0738, 0.2602, 0.6286], ["Br", "4b", 0.0854, 0.2349, 0.1306], ["Br", "4b", 0.2543, 0.2509, 0.3741], ["Br", "4b", 0.4186, 0.2559, 0.8769]], "relaxed_in": "r²SCAN+rVV10", "before_relaxation": {"source": "a calculated one from the Alexandria database", "space_group": "Cm", "cell": {"a": 15.113, "b": 8.668, "c": 13.399, "beta": 90.21}, "sites": [["Ca", "2a", 0, 0, 0], ["Ca", "2a", 0.1647, 0, 0.2697], ["Ca", "2a", 0.497, 0, 0.7667], ["Ca", "4b", 0.4157, 0.2476, 0.4989], ["Sn", "2a", 0.6623, 0, 0.5008], ["Sn", "4b", 0.2471, 0.2468, 0.0003], ["Br", "2a", 0.159, 0, 0.8774], ["Br", "2a", 0.3181, 0, 0.1348], ["Br", "2a", 0.3477, 0, 0.6269], ["Br", "2a", 0.4946, 0, 0.3799], ["Br", "2a", 0.6641, 0, 0.8754], ["Br", "2a", 0.8366, 0, 0.6125], ["Br", "2a", 0.8378, 0, 0.1174], ["Br", "2a", 0.9998, 0, 0.3859], ["Br", "4b", 0.0723, 0.2697, 0.629], ["Br", "4b", 0.0883, 0.2266, 0.1306], ["Br", "4b", 0.2529, 0.2458, 0.3808], ["Br", "4b", 0.42, 0.2519, 0.8826]]}}, "values": {"formation_energy_eV_per_atom": -1.723, "energy_above_hull_meV_per_atom": 26, "cohesive_energy_eV_per_atom": 3.61, "band_gap_eV": 3.1, "gap_is_direct": false, "least_direct_gap_eV": 3.26, "density_g_per_cm3": 3.74, "volume_Å3_per_atom": 33.97, "magnetic_order": "none", "formation_energy_with_spin_orbit_eV_per_atom": -1.716, "band_gap_with_spin_orbit_eV": 3.03, "least_direct_gap_with_spin_orbit_eV": 3.19, "dimensions_of_bonding": 3, "is_polar": true, "nearest_neighbours_Å": {"Ca–Br": 2.86, "Sn–Br": 2.94}, "neighbours": {"Ca1, Ca2, Ca3 and Ca4": "6 Br at 2.86 to 2.92 Å [CaBr₆ octahedron, angles 85 to 99°]", "Sn1 and Sn2": "6 Br at 2.94 to 3.00 Å [SnBr₆ octahedron, angles 84 to 95°]", "Br1, Br2, Br5 and Br7": "1 Ca at 2.86 to 2.92 Å and 2 Sn at 2.96 to 2.99 Å", "Br3 and Br8": "3 Ca at 2.88 to 2.90 Å", "Br4, Br6, Br9 and Br10": "2 Ca at 2.89 to 2.92 Å and 1 Sn at 2.94 to 2.99 Å", "Br11 and Br12": "2 Ca at 2.86 to 2.88 Å and 1 Sn at 2.99 to 3.00 Å"}, "lowest_mixture_of_other_formulas": [{"formula": "CaBr2", "space_group": "R-3m", "share_of_atoms": 0.625, "formation_energy_eV_per_atom": -2.298, "structure_is_from": "Alexandria"}, {"formula": "SnBr2", "space_group": "Pnma", "share_of_atoms": 0.375, "formation_energy_eV_per_atom": -0.832, "structure_is_from": "the Materials Project"}], "energy_above_that_mixture_meV_per_atom": 26}, "notes_on_the_results": {"notes": ["Through its 6 Br, each Ca shares edges with 1 to 3 Ca and 1 to 4 Sn, and corners with 2 to 4 Ca (Ca–Br–Ca 129 to 131°) and 0 to 4 Sn. Through its 6 Br, Sn1 shares edges with 5 Ca, and corners with 2 Ca. Through its 6 Br, Sn2 shares edges with 3 Ca and 2 Sn, and corners with 2 Ca.", "The CaBr₂ in the mixture lies 7 meV per atom below a measured form, which is in space group Pnnm (COD 4031227).", "No moments survive from a start with parallel spins.", "The band gap is indirect, from the zone-boundary point k = (1, 0, −0.5) to the zone-boundary point k = (0, 0, 0.5). The least direct gap lies at the zone-boundary point k = (1, 0, 0). Here k is in the reciprocal axes of the conventional cell."], "on_the_method": {"known_error": "On compounds with a large volume per atom in our tests, it missed measured formation enthalpies by 0.06 eV per atom and volumes by 1.7% on average. Its competing phases and elements may have used any of our builds. Put on one zero, their energies agreed within 0.13 meV per atom in nine of ten, but about one magnetic run in fifty ended in another state."}}, "run_times": {"relaxation_and_ground_state": ["The learned potential PET-MAD, first guess at the structure, which DFT may not use (24 atoms): 9 s on 4 vCPUs (AMD EPYC).", "r²SCAN+rVV10 single point, 2 runs (24 atoms): 18 s (48 k-points) and 20 s (18 k-points, spin-polarised) on 16 vCPUs (Intel Xeon).", "r²SCAN+rVV10 single point (24 atoms, 9 k-points): 12 s on 4 vCPUs (Intel Xeon).", "r²SCAN+rVV10 relaxation (24 atoms, 18 k-points, 8 steps): 32 s on 16 vCPUs (Intel Xeon).", "r²SCAN+rVV10 single point with band energies, 2 runs (24 atoms, 18 k-points): 20 s (bands at 38 k-points) and 20 s (bands at 27 k-points) on 16 vCPUs (AMD EPYC).", "r²SCAN+rVV10+SOC single point with band energies (24 atoms, 9 k-points, bands at 10 k-points): 36 s on 16 vCPUs (Intel Xeon).", "Together these used 40 vCPU-minutes."]}}